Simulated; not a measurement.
{"fragment": "Al(CH3)3", "formula": "AlC3H9", "face": "Pt(111)", "about": "Part of a network of reactions for the thermal atomic layer deposition of Pt on itself. The slab was cut from the crystal at rev-vdW-DF2's lattice (a = 3.954 Å), and is 6.8 Å thick, with its lowest 50% of atoms held. In rev-vdW-DF2's tests of this slab with Cl, CO and an adatom, a finer k-mesh than the energies' moved an energy of adsorption by up to 0.02 eV (1.5%), a wider cell (where the site was the same) by 0.03 eV (1.7%), and more held layers by 0.04 eV (2.7%), where the percentages are of those energies' mean size.", "method": "Plane-wave PAW DFT. rev-vdW-DF2 made the structures and vibrations, from starts that learned potentials proposed, and r²SCAN+rVV10, optB88-vdW and RPBE are single points on those structures. optB88-vdW is close kin to rev-vdW-DF2, so their agreement shows little, and RPBE has no dispersion, so it binds large fragments too weakly. A star marks what is adsorbed. Each fragment is alone in its cell on a clean face, where a film that grows is crowded and rough. Energies are electronic, with no zero-point energy unless they say so. The slab is Pt76, with its lowest 38 atoms held, in a cell of 1.29 nm² by 25 Å, with a dipole correction. Its k-mesh is 2×2 shifted for structures and 3×3 shifted for energies, which are extrapolated from a Gaussian smearing of 0.2 eV. Each energy had a search for lower electronic states. rev-vdW-DF2's also tested for a magnet, and the other methods have spin only where it found one. Free molecules and solids were relaxed in rev-vdW-DF2 too, in cells and meshes of their own, and each method has one cutoff for them and the slab. Atoms count as bonded within 1.22 times the sum of their covalent radii plus 0.1 Å, and hollows of different stacking aren't told apart. Wavenumbers are with the slab held still, so by the reduced mass the stretch of a bond to one of its atoms is too low, by up to about half where that atom is much the lighter.", "search": "The learned potential PET-MAD relaxed 112 starts, which were made by bringing the free molecule down onto the face, and as that could put its centre on the slab, 48 more that were docked. It then tried 64 changes to the lowest. Another learned potential relaxed 144 more starts. DFT relaxed 3 of the proposed structures.", "known_errors": ["Against 9 binding energies of H, O and small molecules on Ru, Rh and Ir, derived from measurements, the mean absolute error was 0.33 eV (29% of the mean size) in rev-vdW-DF2, 0.49 (43%) in r²SCAN+rVV10, 0.33 (29%) in optB88-vdW and 0.29 (25%) in RPBE. In rev-vdW-DF2, all of them were too strong. RPBE's error is mostly that of NH₃ and two alkanes, which it binds too weakly or not at all. In rev-vdW-DF2, 7 differences between them of over 0.2 eV (0.61 on average) were 25% off, and 100% had the right sign. So rev-vdW-DF2 missed our pass mark (0.2 eV and 25%, with differences under 50% off and 85% right in sign). Trends between faces are barely tested. No measured case had a halogen, a precursor or a large ligand, or was on Mo or a compound.", "In all 26 whole reactions that were checked against tabulated enthalpies (of metal halides, carbonyls and RuO₄), all four methods put the way from the gaseous precursor to the film too far uphill, by a mean 1.6 to 1.9 eV a molecule (47% to 57% of the mean size). Their spread doesn't show this error, and how it's shared among the steps is unknown.", "A random 75 early fragments were searched again, about three times as hard and from another seed. In rev-vdW-DF2 that found a state over 0.1 eV lower (3% of a mean formation energy) in 6 of them, by at most 0.8 eV. The larger ones among them had had about 50 to 65 starts on PET-MAD, where later ones have 112."], "first_starts_that_became_something_else_on_PET-MAD": {"Al(CH3)* + 2 CH3*": 5, "Al(CH3)2* + CH3*": 1}, "adsorption_energy_eV": {"reaction": "Al(CH3)3(g) → Al(CH3)3*", "rev-vdW-DF2": -2.73, "r²SCAN+rVV10": -3.23, "optB88-vdW": -2.68, "RPBE": -1.35, "range": "1.88 eV, 75% of their mean size (0.55 eV without RPBE)", "signs": "agree"}, "formation_energy_eV": {"reaction": "Al(solid) + 3 CH4(g) → Al(CH3)3* + 1.5 H2(g)", "rev-vdW-DF2": -0.72, "r²SCAN+rVV10": -1.05, "optB88-vdW": -0.86, "RPBE": 0.75, "range": "1.80 eV, 213% of their mean size (0.33 eV without RPBE)", "signs": "differ, but only by RPBE's"}, "desorption": {"about": "Whole, by detailed balance with an ideal gas, assuming that every collision sticks with no barrier, on 15 sites a nm². It may react sooner. The adsorbate's atoms vibrate harmonically on a rigid slab, with imaginary modes and those under 50 cm⁻¹ raised to that, which understates the entropy of what is loosely bound.", "°C": [200, 300, 400], "rev-vdW-DF2_zero_point_change_on_adsorbing_eV": 0.1, "free_energy_of_adsorption_at_10_Pa_eV": {"rev-vdW-DF2": [-1.24, -0.95, -0.66], "r²SCAN+rVV10": [-1.74, -1.45, -1.16], "optB88-vdW": [-1.19, -0.9, -0.61], "RPBE": [0.14, 0.43, 0.72]}, "log10_rate_constant_per_s": {"rev-vdW-DF2": [-9.2, -4.4, -1.0], "r²SCAN+rVV10": [-14.6, -8.8, -4.8], "optB88-vdW": [-8.7, -3.9, -0.6], "RPBE": [5.5, 7.7, 9.3], "range": [20.1, 16.5, 14.1], "range_without_RPBE": [5.9, 4.9, 4.2]}}, "in_rev-vdW-DF2": {"bonded": "Al to 3 Pt; C to 1 Pt (×2)", "bonds_to_the_slab_Å": {"Al1–Pt(s)": [2.38, 2.52, 2.53], "C6–Pt(s)": [2.12], "C10–Pt(s)": [2.12]}, "own_bonds_Å": {"Al1–C2": 1.95}, "bader_charge_e": 1.28, "bader_charges_e": {"Al1": 2.16, "C2": -0.72, "C6": -0.18, "C10": -0.18}, "work_function_eV": {"clean": 5.95, "with_it": 5.11}, "d_band_centre_of_the_bonded_atoms_when_clean_eV": -2.18, "largest_move_of_a_slab_atom_Å": 0.33, "wavenumbers_cm-1": "77 88 104 123 126 151 169 172 181 186 198 286 459 461 643 663 674 748 752 778 785 1178 1190 1206 1368 1376 1396 1398 1410 1424 2906 2907 2938 2971 2973 3014 3015 3016 3027", "poses_and_their_eV_above_it_on_the_structures_mesh": [["Al to 3 Pt; C to 1 Pt (×2)", 0.0], ["Al to 3 Pt; C to 1 Pt (×3)", 0.9]], "structure_Å": "Al1 0.00 0.00 1.94; C2 -0.60 -0.07 3.79; H3 -1.32 0.74 3.97; H4 -1.12 -1.02 3.97; H5 0.22 0.03 4.52; C6 1.43 2.14 2.33; H7 0.51 2.47 2.83; H8 2.13 2.99 2.31; H9 1.93 1.34 2.90; C10 1.88 -1.75 2.33; H11 1.06 -2.28 2.83; H12 2.76 -2.42 2.32; H13 2.18 -0.86 2.90; Pt(s) -1.33 -0.15 -0.02; Pt(s) 1.41 -1.32 0.31; Pt(s) 1.07 1.60 0.31"}, "notes_on_the_results": {"doubts": ["It is 0.90 eV higher in rev-vdW-DF2 in the lowest pose found with no bond past the usual limit."]}, "run_times": ["a search for a fragment's poses with the learned potential PET-MAD (89 atoms): 1,248 s on 16 vCPUs (Intel Xeon).", "relaxations with a learned potential, and not DFT (89 atoms): 31 s on one shared H100.", "rev-vdW-DF2 relaxation of a slab, 4 runs (76 to 89 atoms): 85 to 253 s each on 16 vCPUs (AMD EPYC, Intel Xeon).", "rev-vdW-DF2 single point on a slab, with a search for lower electronic states, 3 runs (76 to 89 atoms): 26 to 533 s each on 16 vCPUs (AMD EPYC).", "r²SCAN+rVV10 single point on a slab, with a search for lower electronic states, 2 runs (76 to 89 atoms): 201 to 999 s each on 16 vCPUs (AMD EPYC, Intel Xeon).", "optB88-vdW single point on a slab, with a search for lower electronic states, 2 runs (76 to 89 atoms): 106 to 333 s each on 16 vCPUs (AMD EPYC, Intel Xeon).", "RPBE single point on a slab, with a search for lower electronic states, 2 runs (76 to 89 atoms): 88 to 114 s each on 16 vCPUs (AMD EPYC, Intel Xeon).", "rev-vdW-DF2 force constants of an adsorbate by finite differences in the DFT code, 3 runs (89 atoms): 615 to 1,899 s each on 16 vCPUs (AMD EPYC, Intel Xeon)."]}